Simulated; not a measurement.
{"formula": "TeS", "space_group": "P1", "property": "electronic permittivity and Born charges", "method": {"name": "HSE06 perturbation theory, with the ions held, on the structure from r²SCAN+rVV10", "program": "dft", "known_error": "In our tests of HSE06 on 19 crystals without moments, the electronic permittivity was typically 2% from the measured one, and at worst 35% too low."}, "notes": ["Those differ slightly, which adds to the error of any difference between the runs, and can by itself fail a check.", "The indices and the reflectance, at normal incidence, hold well below the gap and above the vibrations, and the polarisability is by Clausius and Mossotti's relation. A single permittivity is a mean over directions, and the single index and the reflectance follow from the mean electronic permittivity. The principal indices are listed lowest first, and the birefringence is their spread.", "Tensors have x along a and y in the plane of a and b, and a Born tensor is that of the atom at its site's listed position, with a row for each direction of the field. An element's sites are numbered in the structure's order.", "The structure's stability wasn't tested in HSE06.", "The values leave out spin–orbit coupling.", "The remaining notes are on the crystal's structure and ground state.", "Without spin–orbit coupling, a narrow gap in r²SCAN+rVV10 of a compound of Sb, Te, Hg or Tl can be too wide as well as too narrow.", "With spin–orbit coupling a gap in r²SCAN+rVV10 is usually too narrow, so it needn't be nearer the real one than the gap without."], "caution": "Some of these results are doubtful; see the notes after them.", "values": {"electronic_permittivity": 10.3, "refractive_index": 3.21, "principal_refractive_indices": [2.851, 3.114, 3.615], "birefringence": 0.764, "reflectance_below_the_gap": 0.275, "electronic_polarisability_Å3_per_formula_unit": 10.3, "electronic_permittivity_tensor": [[9.73, 0.34, -0.53], [0.34, 8.22, -0.41], [-0.53, -0.41, 12.9]], "born_charges_e": [{"site": "Te1", "mean": 1.22, "tensor": [[2.17, -0.07, -0.07], [0.03, -0.25, 0.43], [-0.18, 1.2, 1.74]]}, {"site": "Te2", "mean": 1.21, "tensor": [[2.98, -0.68, -0.64], [-0.55, -0.83, 0.87], [-0.94, 1.75, 1.48]]}, {"site": "Te3", "mean": 0.82, "tensor": [[-0.72, 1.1, 0.53], [1.02, 2.3, -0.88], [0.84, -1.56, 0.89]]}, {"site": "S1", "mean": -1.5, "tensor": [[-1.44, -0.62, -0.24], [-0.62, -1.0, 0.21], [-0.22, -0.09, -2.05]]}, {"site": "S2", "mean": -1.19, "tensor": [[-1.8, 0.35, 0], [-0.05, -0.25, -0.42], [0.3, -0.51, -1.51]]}, {"site": "S3", "mean": -0.57, "tensor": [[-1.18, -0.09, 0.42], [0.16, 0.04, -0.22], [0.2, -0.8, -0.55]]}]}, "structure": {"cell": {"a": 4.274, "b": 4.384, "c": 10.332, "alpha": 89.4, "beta": 89.12, "gamma": 62.41}, "sites": [["Te", "1a", 0, 0, 0], ["Te", "1a", 0.0013, 1.0016, 0.524], ["Te", "1a", 0.7335, 0.7283, 0.3352], ["S", "1a", 0.5356, 0.1928, 0.1678], ["S", "1a", 0.5262, 0.2045, 0.6948], ["S", "1a", 0.725, 0.8136, 0.8319]], "relaxed_in": "r²SCAN+rVV10", "starting_structure": "a guess, made by putting other elements into another crystal's structure, and relaxing or resizing it with learned potentials"}, "ground_state": {"method": "r²SCAN+rVV10", "program": "dft", "energy_above_hull_meV_per_atom": 38, "magnetic_order": "none"}, "notes_on_the_results": {"notes": ["The field's first k-mesh was too coarse, so HSE06's response is from a finer one.", "Where the gap without exact exchange is narrow or closed, as it is here, HSE06's electronic permittivity can be far off."]}, "run_times": {"this_property": ["HSE06 single point (6 atoms, 50 k-points): 17 s on 16 vCPUs (AMD EPYC).", "HSE06 DFPT permittivity and Born charges with their ground state (6 atoms, 50 k-points): 8.1 min on 16 vCPUs (AMD EPYC).", "HSE06 DFPT permittivity and Born charges with their ground state (6 atoms, 192 k-points, 256-point k-mesh for the field's response in a reduced basis, 1,344-point k-mesh for the sum of the electric susceptibility, 18-point k-mesh for the exact exchange in that response): 23 min on 32 vCPUs (AMD EPYC).", "r²SCAN DFPT permittivity and Born charges with their ground state (6 atoms, 50 k-points): 36 s on 16 vCPUs (AMD EPYC).", "r²SCAN DFPT permittivity and Born charges with their ground state (6 atoms, 140 k-points, further k-points of its own for the field's response): 63 s on 16 vCPUs (AMD EPYC).", "Together these used 15 vCPU-hours."]}}